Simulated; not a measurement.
{"formula": "MgCu4Al8", "space_group": "I4/mmm", "property": "electric field gradients and quadrupole couplings", "method": {"name": "r²SCAN", "program": "dft", "known_error": "In our tests on 74 crystals, 83 quadrupole couplings of various elements lay typically 10% from the measured ones, and within 25% four times in five, though small ones can be far off."}, "notes": ["The gradients are for atoms at rest. Vzz is the tensor's principal value of largest size. A coupling is the size of eQVzz/h, for the isotope's tabulated quadrupole moment Q (Stone, IAEA, INDC(NDS)-0833, 2021). A site's number counts its element's sites in the structure's order."], "caution": "Some of these results are doubtful; see the notes after them.", "values": {"sites": {"Mg": {"Vzz_1e21_V_per_m2": -0.29, "asymmetry": 0.0, "isotope": "25Mg", "quadrupole_coupling_size_MHz": 1.4, "highest_NQR_line_MHz": 0.421}, "Cu": {"Vzz_1e21_V_per_m2": -2.02, "asymmetry": 0.2, "Vzz_axis": "along c (towards a neighbouring Cu)", "isotope": "63Cu", "quadrupole_coupling_size_MHz": 10.7, "highest_NQR_line_MHz": 5.4}, "Al1": {"Vzz_1e21_V_per_m2": 0.97, "asymmetry": 0.43, "isotope": "27Al", "quadrupole_coupling_size_MHz": 3.42, "highest_NQR_line_MHz": 0.994}, "Al2": {"Vzz_1e21_V_per_m2": 1.49, "asymmetry": 0.58, "isotope": "27Al", "quadrupole_coupling_size_MHz": 5.29, "highest_NQR_line_MHz": 1.5}}}, "structure": {"cell": {"a": 8.721, "c": 5.041}, "sites": [["Mg", "2a", 0, 0, 0], ["Cu", "8f", 0.25, 0.25, 0.25], ["Al", "8i", 0.3469, 0, 0], ["Al", "8j", 0.2819, 0.5, 0]], "relaxed_in": "r²SCAN", "starting_structure": "a calculated one from the Alexandria database"}, "ground_state": {"method": "r²SCAN", "program": "dft", "energy_above_hull_meV_per_atom": 51, "magnetic_order": "none"}, "notes_on_the_results": {"notes": ["At Cu, a coarser mesh of k-points changes the gradient by 5%.", "By Löwdin's projections, Cu's d orbitals hold 9.70 electrons, and dxy + dx²−y² − (dxz + dyz)/2 − dz² is −0.02, with z along the axis of Vzz. These counts move charge from anions to cations, so they compare only between sites with like neighbours, and to about 0.03 electron. A positive imbalance makes Vzz more positive, but uneven p orbitals, which aren't counted, often outweigh it.", "At Mg, Al1 and Al2, a coarser mesh of k-points may change the gradient by up to a quarter, or by 0.04 × 10²¹ V/m² where it is small."]}, "run_times": {"this_property": ["r²SCAN single point with electric field gradients (13 atoms, 1,215 k-points): 10 s on 16 vCPUs (AMD EPYC).", "r²SCAN single point with electric field gradients (13 atoms, 500 k-points): 19 s on 4 vCPUs (AMD EPYC).", "r²SCAN single point (13 atoms, 500 k-points): 14 s on 4 vCPUs (AMD EPYC).", "Together these used 4.9 vCPU-minutes."]}}